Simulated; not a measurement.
{"title": "Rh dissolved in NbSi₂", "series": ["Guests in NbSi₂, between the sites", "Guests in NbSi₂, on the Nb site", "Guests in NbSi₂, on the Si site", "Rh in silicides, between the sites", "Rh in silicides, on a metal's site", "Rh in silicides, on a non-metal's site"], "method": "Plane-wave PAW DFT in our DFT code, in a neutral periodic cell of the ideal crystal, of fixed size, at 0 K, with no zero-point energy or spin–orbit coupling. The learned potentials PET-MAD-S 1.6 and PET-OMat-S 1.0 proposed starting structures, and give none of the values. r²SCAN relaxed them with quicker settings: a 2×2×2 k-mesh, a smearing of 0.2 eV, coarser grids, larger cores for a host's late metals, and plane waves that fade out around 390 eV. r²SCAN's energies are single points at those structures, on a 5×5×5 mesh (interpolated from a coarser one) with that cutoff at 450 eV and a search for lower electronic and magnetic states, and are extrapolated from a smearing of 0.1 eV to none. PBEsol, RPBE and optB86b-vdW gave single points on the coarse mesh, with spin only where r²SCAN has moments and with those structures stretched to each one's own lattice, and take r²SCAN's correction for the mesh.", "definitions": "A solution energy is that of putting one guest atom in the crystal, and is positive where that costs energy. The guest comes from face-centred cubic Rh. A removed host atom goes to a reservoir at either of two limits. Each is where the host meets that pure element (body-centred cubic Nb; diamond-cubic Si) or, if that comes first, where the other element's vacancies cost nothing. Each method has its own limits, which are named as in r²SCAN. These are outer bounds, which ignore antisites, the host's other compounds and any that the guest would form. A relaxation volume is by how much the defect would swell the crystal at a fixed shape (which the bulk modulus also assumes), from the cell's pressure. The strain energy is roughly what that swelling would take off the solution energy, and hasn't been taken off. A route's highest saddle includes the making of any vacancy, and so is its activation energy in equilibrium, along its easiest direction. Routes and sites that aren't listed aren't compared, and may be lower.", "known_errors": "These solution energies haven't been checked against measurements. Interstitials' barriers in compounds haven't been checked against measurements. In compounds, activation energies were on average 51% off the measured ones, and 9 of 10 were too high. That misses our mark for the values. In tests, a final mesh 1.6 times as dense moved 9 solution energies by 0.03 eV on average (0.9% of their size, and 0.06 eV at most). Cells of twice the size moved 15 solution energies by 0.05 eV on average (1.4% of their size, and 0.19 eV at most). VASP in our DFT code's place moved 9 solution energies by 0.01 eV on average (0.3% of their size, and 0.03 eV at most).", "doubts": ["Some of these results are doubtful; see the notes after them."], "host": {"name": "NbSi₂", "structure": "CrSi₂ type", "space_group": "P6_222 (180)", "r²SCAN lattice constants, Å": [4.795, 4.795, 6.582], "r²SCAN bulk modulus, GPa": 185, "supercell": "162 sites, at least 13.16 Å from their images", "formation energy, eV per atom": {"r²SCAN": -0.54, "PBEsol": -0.66, "RPBE": -0.53, "optB86b-vdW": -0.53}, "r²SCAN mean Bader charges, e": {"Nb": 0.9, "Si": -0.45}, "r²SCAN chemical potentials, in eV from the pure elements'": {"Nb-rich": {"Nb": 0.0, "Si": -0.8}, "Si-rich": {"Nb": -1.61, "Si": 0.0}}}, "sites": {"on the Nb site": {"solution energy, eV": {"against pure Nb": {"r²SCAN": 1.09, "PBEsol": 0.93, "RPBE": 0.92, "optB86b-vdW": 0.97}, "Nb-rich": {"r²SCAN": 1.09, "PBEsol": 0.93, "RPBE": 0.92, "optB86b-vdW": 0.97}, "Si-rich": {"r²SCAN": -0.52, "PBEsol": -1.05, "RPBE": -0.66, "optB86b-vdW": -0.62}}, "agreement": "r²SCAN, PBEsol, RPBE and optB86b-vdW put its value against pure Nb from 0.92 to 1.09 eV, a spread of 16% of r²SCAN's value.", "in r²SCAN": {"guest's nearest atoms' distances, Å": {"Si": [2.59, 2.59, 2.59, 2.59, 2.74, 2.74, 2.74, 2.74, 2.91, 2.91], "Nb": [3.25, 3.25, 3.25, 3.25]}, "guest's Bader charge, e": -0.67, "guest's Bader volume, Å³": 17.2, "guest's moment, μB": 0.0, "relaxation volume, Å³": -4.7, "those distances in the perfect crystal, Å": {"Si": [2.61, 2.61, 2.61, 2.61, 2.74, 2.74, 2.74, 2.74, 2.84, 2.84], "Nb": [3.25, 3.25, 3.25, 3.25]}, "guest's distance from the site, Å": 0.0, "largest move of a host atom, Å": 0.07, "strain energy of the fixed cell, eV": 0.01, "atoms around the guest (x y z from it, Å)": "Si 1.22 -0.63 -2.20; Si -1.22 0.63 -2.20; Si -1.21 -0.63 2.20; Si 1.21 0.63 2.20; Si 2.39 -1.33 0.02; Si -2.39 1.33 0.02; Si -2.39 -1.34 -0.02; Si 2.39 1.34 -0.02; Si 0.00 -2.91 0.00; Si 0.00 2.91 0.00; Nb -1.20 -2.08 -2.19; Nb 1.20 2.08 -2.19; Nb 1.20 -2.08 2.20; Nb -1.20 2.08 2.20"}}, "on the Si site": {"solution energy, eV": {"against pure Si": {"r²SCAN": 1.16, "PBEsol": 1.3, "RPBE": 1.03, "optB86b-vdW": 1.09}, "Nb-rich": {"r²SCAN": 0.35, "PBEsol": 0.31, "RPBE": 0.24, "optB86b-vdW": 0.29}, "Si-rich": {"r²SCAN": 1.16, "PBEsol": 1.3, "RPBE": 1.03, "optB86b-vdW": 1.09}}, "agreement": "r²SCAN, PBEsol, RPBE and optB86b-vdW put its value against pure Si from 1.03 to 1.30 eV, a spread of 23% of r²SCAN's value.", "in r²SCAN": {"guest's nearest atoms' distances, Å": {"Si": [2.51, 2.51, 2.56, 2.7, 2.7, 3.17, 3.17], "Nb": [2.69, 2.69, 2.79, 2.79, 2.87]}, "guest's Bader charge, e": -0.89, "guest's Bader volume, Å³": 16.5, "guest's moment, μB": 0.0, "relaxation volume, Å³": 4.0, "those distances in the perfect crystal, Å": {"Si": [2.56, 2.56, 2.63, 2.84, 2.84, 3.16, 3.16], "Nb": [2.61, 2.61, 2.74, 2.74, 2.84]}, "guest's distance from the site, Å": 0.03, "largest move of a host atom, Å": 0.13, "strain energy of the fixed cell, eV": 0.0, "atoms around the guest (x y z from it, Å)": "Si -1.13 0.63 2.15; Si -0.02 -1.30 -2.15; Si -2.22 -1.28 0.00; Nb 0.03 1.43 -2.28; Nb 1.25 -0.69 2.28; Si 0.09 2.69 0.03; Si 2.38 -1.27 -0.02; Nb -2.40 1.41 -0.01; Nb 0.02 -2.79 0.01; Nb 2.49 1.43 0.00; Si -2.29 -0.02 -2.19; Si -1.16 -1.98 2.19; Si 2.46 0.00 -2.19; Si 1.23 2.13 2.20"}}, "added, as an interstitial": {"solution energy, eV": {"r²SCAN": 1.86, "PBEsol": 2.03, "RPBE": 1.86, "optB86b-vdW": 1.89}, "agreement": "r²SCAN, PBEsol, RPBE and optB86b-vdW put it from 1.86 to 2.03 eV, a spread of 9% of r²SCAN's value.", "in r²SCAN": {"form": "The guest lies off the sites, 1.79 Å from the nearest.", "guest's nearest atoms' distances, Å": {"Si": [2.2, 2.2, 2.2, 2.2], "Nb": [2.74, 2.74, 2.75, 2.75]}, "guest's Bader charge, e": -2.44, "guest's Bader volume, Å³": 19.3, "guest's moment, μB": 0.0, "relaxation volume, Å³": 20.8, "atoms around the guest (x y z from it, Å)": "Si 1.54 0.84 -1.33; Si -1.53 -0.84 -1.33; Si -1.53 0.83 1.34; Si 1.53 -0.84 1.34; Nb -1.27 2.16 -1.10; Nb 1.28 -2.16 -1.10; Nb 1.27 2.16 1.11; Nb -1.28 -2.16 1.11; Nb 0.00 0.00 -3.26; Nb 0.00 0.00 3.27", "strain energy of the fixed cell, eV": 0.11}}}, "compared": {"Nb-rich": {"lowest of these sites": {"r²SCAN": "Si site", "PBEsol": "Si site", "RPBE": "Si site", "optB86b-vdW": "Si site"}, "each route's highest saddle over the guest on its lowest site, eV": {"as an interstitial": {"r²SCAN": 3.29, "PBEsol": 3.43, "RPBE": 3.29, "optB86b-vdW": 3.3}, "by Nb vacancies": {"r²SCAN": 9.25, "PBEsol": 9.11, "RPBE": 8.62, "optB86b-vdW": 8.75}, "by Si vacancies": {"r²SCAN": 2.11, "PBEsol": 2.3, "RPBE": 1.96, "optB86b-vdW": 2.08}}, "lowest of these routes": {"r²SCAN": "by Si vacancies", "PBEsol": "by Si vacancies", "RPBE": "by Si vacancies", "optB86b-vdW": "by Si vacancies"}}, "Si-rich": {"lowest of these sites": {"r²SCAN": "Nb site", "PBEsol": "Nb site", "RPBE": "Nb site", "optB86b-vdW": "Nb site"}, "each route's highest saddle over the guest on its lowest site, eV": {"as an interstitial": {"r²SCAN": 4.17, "PBEsol": 4.79, "RPBE": 4.18, "optB86b-vdW": 4.22}, "by Nb vacancies": {"r²SCAN": 6.91, "PBEsol": 6.52, "RPBE": 6.35, "optB86b-vdW": 6.47}, "by Si vacancies": {"r²SCAN": 4.59, "PBEsol": 5.64, "RPBE": 4.44, "optB86b-vdW": 4.6}}, "lowest of these routes": {"r²SCAN": "as an interstitial", "PBEsol": "as an interstitial", "RPBE": "as an interstitial", "optB86b-vdW": "as an interstitial"}}}, "notes_on_the_results": {"doubts": ["The route by Nb vacancies has doubts, which its own record lists."]}, "run_times": ["r²SCAN relaxation of the perfect supercell, in our DFT code (162 atoms): 75 s on 16 vCPUs (AMD EPYC).", "r²SCAN single points at the full cutoff, on the fine mesh with a search for lower electronic states, and on the coarse mesh, in our DFT code, 6 runs (162 to 163 atoms): 38 to 43 s each on one H100.", "single points in PBEsol, RPBE, optB86b-vdW, in our DFT code, 4 runs (162 to 163 atoms): 11 to 25 s each on one H100.", "relaxations of a reference crystal or molecule in each functional, in our DFT code, 8 runs (1 to 9 atoms): 4 to 49 s each on 8 vCPUs (AMD EPYC, AMD EPYC 9755).", "a search for single sites' forms with the learned potential PET-OMat-S 1.0, which only proposes structures, 2 runs (162 atoms): 65 to 77 s each on 4 vCPUs (AMD EPYC).", "r²SCAN relaxations of one site, in our DFT code, 2 runs (162 atoms): 414 to 546 s each on 8 vCPUs (AMD EPYC 9755).", "a search for forms and paths with the learned potential PET-OMat-S 1.0, which only proposes structures (163 atoms): 1,076 s on 8 vCPUs (AMD EPYC).", "a stretch of the search for the lowest path, which is many r²SCAN relaxations and elastic bands, in our DFT code (163 atoms): 182 s on one H100."]}